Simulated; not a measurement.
{"formula": "CrRh4CuIn2", "space_group": "P4/mmm", "property": "plasma frequency and Fermi velocity", "method": {"name": "r²SCAN", "program": "The DFT code and BoltzTraP2 26.3.1", "known_error": "In our tests on 28 metals, its plasma frequencies missed the measured ones by 13% in the median and were mostly too high, most of all in the magnets Fe and FeSn, at 1.7 and 2.6 times the measured."}, "notes": ["BoltzTraP2 interpolated the bands from 1008 irreducible k-points. The sums over the Fermi surface are at 300 K, without spin–orbit coupling, averaged over magnetic domains. The plasma frequency is Drude's, unscreened. All electrons are taken to have one mean free path λ, which isn't calculated. Correlations that make electrons heavier are left out.", "These are the figures of the magnetic order that is given, and can change much with that order.", "The remaining notes are on the crystal's structure and ground state.", "r²SCAN puts the magnetic metals Cr, Fe and Co too low in energy beside many of their compounds, so one that has been made can seem unstable, most of all where that element is among its competing phases.", "r²SCAN can give a metal moments that are too large, or that the real one lacks, and can choose the wrong order."], "structure": {"cell": {"a": 4.359, "c": 6.253}, "sites": [["Cr", "1a", 0, 0, 0], ["Rh", "4i", 0, 0.5, 0.2489], ["Cu", "1d", 0.5, 0.5, 0.5], ["In", "1b", 0, 0, 0.5], ["In", "1c", 0.5, 0.5, 0]], "relaxed_in": "r²SCAN", "starting_structure": "a calculated one from the Open Quantum Materials Database"}, "values": {"plasma_frequency_eV": 2.72, "rms_fermi_velocity_1e5_m_per_s": 2.9, "resistivity_times_mean_free_path_1e-16_ohm_m2": 21.7, "lowest_plasma_frequency_eV": 2.71, "highest_plasma_frequency_eV": 2.73, "resistivity_times_mean_free_path_along_best_axis_1e-16_ohm_m2": 19.9, "resistivity_times_mean_free_path_along_worst_axis_1e-16_ohm_m2": 22.7}, "ground_state": {"method": "r²SCAN", "program": "dft", "energy_above_hull_meV_per_atom": 28, "magnetic_order": "antiferromagnetic"}, "notes_on_the_results": {"notes": ["The plasma frequency is 2.73 eV in the ab plane and 2.71 along c, with a root mean square of 2.72. On their own k-mesh, these sums have 0.50 states per eV and atom at the Fermi level.", "The resistivity times λ is 22.7 × 10⁻¹⁶ Ω m² in the ab plane and 19.9 along c, with a harmonic mean of 21.7."]}, "run_times": {"this_property": ["r²SCAN single point with band energies, 10 runs (16 atoms, 360 k-points, spin-polarised): from 27 s (bands at 69 k-points) to 1.7 min (bands at 320 k-points) on 16 vCPUs (AMD EPYC), summing to 11 min.", "BoltzTraP2, band interpolation and Boltzmann transport, 4 runs (16 atoms, 22 bands): from 7 s (162 irreducible k-points) to 17 s (1,008 irreducible k-points) on 4 vCPUs (AMD EPYC), summing to 41 s.", "Together these used 3.1 vCPU-hours."]}}